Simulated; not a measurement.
{"formula": "W2MoSe6", "space_group": "P-6m2", "property": "point defect", "of": {"defect": "Mo on W's site"}, "method": {"name": "r²SCAN+rVV10 supercell at one k-point, searched from several starting structures in PBEsol, corrected for its size, and set against HSE06's band edges", "program": "VASP 6.6.1, with our DFT code for the band edges and the permittivity, and pydefect 0.10.1 for the correction"}, "notes": ["Charges from +2 to −2 were calculated, in a supercell of 81 atoms whose images lie 9.9 Å apart. There, at one mean-value k-point, away from Γ, VASP relaxed 15 defect structures with PBEsol, and then, with r²SCAN+rVV10, the best at each charge that the defect held. A relaxation stops, often at its first step in the second functional, once it is predicted to gain under 4 meV more in the first or 8 meV in the second, and that gain is counted. One that runs out of steps may have up to 50 meV left. The size correction (after Kumagai and Oba) uses a static permittivity of 5.6 to 14.7 by axis.", "Where Mo has a partly filled d or f shell, its levels are less sure, since r²SCAN misplaces such a shell.", "Each charge's spin was chosen at a k-point that splits degenerate levels, and in PBEsol unless another came close there, so a higher one may be the true one. An electron that might trap itself beside it wasn't sought. Only the nearest neighbours are listed, so longer bonds may be left out.", "The remaining notes are on the crystal's structure and ground state.", "The gap in r²SCAN+rVV10 is typically 20 to 30% too narrow, by our tests."], "structure": {"cell": {"a": 3.301, "c": 20.302}, "sites": [["W", "2g", 0, 0, 0.3232], ["Mo", "1c", "1/3", "2/3", 0], ["Se", "2g", 0, 0, 0.0817], ["Se", "2h", "1/3", "2/3", 0.2412], ["Se", "2h", "1/3", "2/3", 0.4052]], "relaxed_in": "r²SCAN+rVV10", "starting_structure": "a calculated one from the Alexandria database"}, "values": {"host_band_gap_eV": 1.53, "stable_charges": [0], "transition_levels": [], "formation_energy_with_fermi_level_at_valence_band_top_eV": {"0": -0.04}, "formation_energy_with_fermi_level_in_mid_gap_eV": -0.04, "growth_for_these_energies": {"favours_the_defect": "most", "chemical_potentials_from_elements_at_0_K_eV": {"Mo": -0.42, "W": 0.0}, "in_equilibrium_with": ["the phases into which the crystal would decompose, in its place", "solid W₃MoSe₈ from the Materials Project", "solid WMoSe₄ from the Materials Project"]}}, "ground_state": {"method": "r²SCAN+rVV10", "program": "our DFT code", "energy_above_hull_meV_per_atom": 11, "magnetic_order": "none"}, "notes_on_the_results": {"notes": ["Aligned by the mean electrostatic potential, HSE06's valence-band top lies 0.20 eV below r²SCAN+rVV10's, and its conduction-band bottom 0.21 eV above r²SCAN+rVV10's, whose gap is 1.13 eV with the supercell's settings. These values leave out spin–orbit coupling, which narrows the ground state's gap by 0.08 eV. Unless it is said below, a deep level stays put while those edges move, so its depth changes by that edge's shift.", "The defect is neutral at every Fermi level, with no level in the gap.", "At a charge of 0, it has 6 Se at 2.53 Å, where W had 6 Se at 2.53 Å.", "These energies put the crystal 9 meV per atom above its competing phases of other formulas, which is within the functional's error, so it is taken as level with them, which narrows the chemical potentials' range or fixes them.", "When neutral it costs about nothing, so it mixes freely with the host.", "The remaining notes are on the crystal's structure and ground state.", "The crystal lies 11 meV per atom above another structure of this formula, one from our own calculations in space group Cmcm."], "on_the_method": {"known_error": "This sort of defect wasn't checked systematically, but donors' levels deeper than 0.1 eV were 0.4 eV from measured ones on average, and anion vacancies' 0.6 eV; formation energies were 0.5 eV off for Schottky and Frenkel pairs, nearly all in halides, and a like calculation of neutral oxygen vacancies was 0.8 eV off."}}, "run_times": {"this_property": ["Our DFT code, r²SCAN single point, 2 runs (9 atoms): 13 s (98 k-points) and 17 s (242 k-points) on 4 vCPUs (AMD EPYC).", "Our DFT code, r²SCAN single point with band energies, 2 runs (9 atoms, 98 k-points): 18 s (bands at 23 k-points) and 23 s (bands at 47 k-points) on 4 vCPUs (AMD EPYC).", "Our DFT code, HSE06 single point with band energies (9 atoms, 128 k-points, bands at 3 k-points): 95 s on 16 vCPUs (Intel Xeon).", "Our DFT code, r²SCAN single point with band energies (9 atoms, 162 k-points, bands at 4 k-points): 18 s on 4 vCPUs (Intel Xeon).", "Our DFT code, r²SCAN DFPT Γ-point phonons, permittivity and Born charges with their ground state (9 atoms, 200 k-points, further k-points of its own for the field's response): 99 s on 16 vCPUs (Intel Xeon).", "pydefect, finite-size charge corrections, 12 runs: 2 to 3 s each on 4 vCPUs (Intel Xeon), summing to 29 s.", "Its runs, timed or not, include those on the perfect crystal, and any on an element, but not those behind its hull of competing phases."]}}